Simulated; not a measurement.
{"film": "amorphous InGaZnO₄ of low density (4.75 g/cm³)", "defect": "an oxygen vacancy", "method": "Plane-wave PAW DFT in VASP 6.6.1, with the potentials In_d, Ga_d_GW, Zn, O and H, at 450 eV, in a periodic amorphous cell of about 72 metal atoms, made self-consistent at the one k-point (¼, ¼, ¼). Each run begins with a rough one in PBEsol, which in a charged cell gives a BRMIX warning, as it starts from neutral atoms. Every run is a single point at a structure that r²SCAN relaxed in our DFT code, in a cell that a learned potential had quenched. A defect's structure is a minimum from a search about one site. It needn't be the lowest there, nor its charge the stable one. The cell has one defect for about 100 O, and a uniform background cancels any charge. Its O are matched to the perfect film's by the least movement, which also names any vacant site, and a distance from the defect is from the nearest of that site and its H. r²SCAN and LAK are meta-GGAs, and HSE06 is a screened hybrid. A hyperfine coupling, as ESR or ENDOR sees it, is between the cell's one unpaired electron and a nucleus, with the atoms at rest, scalar relativity and no spin–orbit coupling. It has an isotropic (Fermi contact) part and a dipolar one, and its principal values include both. The core's polarisation is included for O, and left out for the metals. The nuclear g-factors are 5.586 for ¹H, −0.758 for ¹⁷O, 1.231 for ¹¹⁵In, 1.344 for ⁶⁹Ga and 0.350 for ⁶⁷Zn, from PySCF's table. An atom's spin is that within its own sphere, so the atoms' spins add up to less than one, and H's small sphere holds only about 37% of a neutral H atom's. The spread is the share of the atoms over which the spin lies, by the participation ratio of their spins' sizes. The pattern's standard deviation is that in field of all the ESR lines together, resolved splittings included, from the couplings of all the cell's In, Ga and H, taken as those isotopes, over all directions, at a g of 2 and in a much greater field. It isn't one line's width, and where one nucleus gives most of it, ESR may see separate lines. In, Ga and Zn count as bonded to O within 2.65, 2.35 and 2.5 Å, and to H within 2.45, 2.2 and 2.25, and H to O within 1.3.", "film's_making": "The film is modelled by 8 cubic, periodic and stoichiometric cells of 168 atoms, with no surface and no hydrogen of their own. A learned potential cooled each from a melt, at 10 K/ps from 1,900 to 700 K, in a swollen box that it then released, which left it less dense, with wider voids. r²SCAN relaxed the cells to zero pressure, though a cube keeps a shear stress of about 1 GPa, and aged them: it put a vacancy (neutral, and +2) or a proton at each O, or a hydride beside each metal atom, relaxed, undid that and relaxed again, and kept any form that was over 0.04 eV lower with no O–O or metal–metal bond. A wider search can still find lower ones. A sputtered or ALD film isn't made so, and its structure may differ.", "known_errors": "Such a form is almost never the stable one, and many sites have none. Of about 2,100, 99% lay over the mean of the two neighbouring charges in HSE06, and a neutral H atom by 1.7 to 3.2 eV. In eight small radicals in r²SCAN, each element's largest principal values were on average within 3% of those of PySCF with all electrons. In another, whose spin lies in a p orbital of O, r²SCAN's isotropic part there was 50% too large, and HSE06's 4%. At a Zn with spin in its d shell, the core's term that is left out can exceed the isotropic coupling. In six defects' cells in r²SCAN, four k-points moved the largest isotropic coupling by at most 3%, though in three the gap closed, so a larger cell, which wasn't tried, might not hold the electron so. LAK's and HSE06's values are at r²SCAN's structure, and would differ at their own. No second code has repeated a film.", "lab_check": "Against the largest principal values at ten nuclei, of interstitial Zn in ZnSe, H in CaF₂, muonium in MgO and the radicals ZnH, GaO and InO, HSE06's median miss was 5%, with eight within 30%, which passes our bars of 15% and three quarters. r²SCAN's was 5%, and LAK's 6%. But the only Ga and In among them, in GaO and InO, were 46 and 68% too small in HSE06, 30 and 44% in r²SCAN, and 10 and 12% in LAK. We found no measured coupling of a vacancy, or in a film.", "series": "Hyperfine couplings: oxygen vacancies in amorphous InGaZnO₄ of low density (4.75 g/cm³)", "cell": {"name": "cell 8, site 99", "atoms_with_no_defect": "In24 Ga24 Zn24 O96", "side_Å": 13.98, "film's_density_g/cm³": 4.75}, "charge": "+1", "metals_about_the_vacant_site_in_the_perfect_film": "In2GaZn", "atoms_within_4_Å_of_the_defect_or_described_below,_by_their_numbers_in_this_cell,_xyz_in_Å": "the vacant site: 0.00 0.00 0.00; Ga 42: -1.42 0.60 1.08; O 84: 0.36 0.38 1.86; O 166: -1.91 0.20 -0.64; Zn 50: -0.78 -0.36 -2.23; O 131: -0.23 -2.09 -1.59; In 6: 1.89 -1.38 -1.29; O 147: 0.45 2.67 -0.77; In 16: 1.05 2.32 1.27; O 165: 2.97 0.10 -0.23; O 132: 1.19 0.03 -2.74; O 78: -1.26 2.47 1.32; O 144: 2.07 -2.46 0.48; O 160: -2.40 -0.44 2.25; Zn 57: 1.24 1.99 -2.41; Ga 47: -1.14 -3.41 -0.55; Ga 38: 0.40 -0.26 3.61; Ga 28: -1.16 3.50 -0.21; O 125: -0.72 -3.48 1.20; O 77: -1.62 0.91 -3.38; Zn 61: -1.67 -2.44 2.50; O 127: 0.04 -2.03 3.40; In 9: -3.10 1.48 -2.01; Zn 54: 0.74 3.25 3.86; In 17: 2.67 5.42 4.88; Ga 33: 3.69 1.79 -0.47; O 142: 2.70 3.29 4.06", "about_this_form": ["A wider search in r²SCAN has since found a lower form at this site and charge.", "The perfect film here is a lower form of the cell, to which the search for this defect led."], "electrons": "one more than O²⁻, OH⁻, H⁻ and H₂ need", "spin's_spread": {"r²SCAN": 0.043, "LAK": 0.043, "HSE06": 0.037}, "atom_with_the_most_spin_in_its_sphere": {"r²SCAN": "In 16", "LAK": "In 16", "HSE06": "In 16"}, "nuclei,_which_are_any_H_and_the_atoms_with_the_most_spin_or_contact_density": [{"nucleus": "¹¹⁵In of atom 16", "neighbours": "O at 2.11, 2.13, 2.16 and 2.31 Å; nearest metal Zn at 2.77 Å", "from_the_defect_Å": 2.84, "in_the_perfect_film": "O at 2.10, 2.13, 2.17, 2.19, 2.36 and 2.43 Å; nearest metal Ga at 2.96 Å", "moved_from_there_Å": 0.81, "spin_in_s,_p_and_d": {"r²SCAN": "0.087 0.066 0.014", "LAK": "0.091 0.073 0.011", "HSE06": "0.107 0.069 0.015"}, "isotropic_coupling_MHz": {"r²SCAN": 2716, "LAK": 2634, "HSE06": 3012}, "principal_values_MHz": {"r²SCAN": [2636, 2647, 2866], "LAK": [2550, 2558, 2795], "HSE06": [2925, 2933, 3178]}}, {"nucleus": "⁶⁷Zn of atom 54", "neighbours": "O at 1.92, 1.97 and 2.01 Å; nearest metal In at 2.77 Å", "from_the_defect_Å": 5.1, "in_the_perfect_film": "O at 1.95, 1.95, 2.00 and 2.04 Å; nearest metal Ga at 2.98 Å", "moved_from_there_Å": 0.41, "spin_in_s,_p_and_d": {"r²SCAN": "0.054 0.056 0.009", "LAK": "0.057 0.059 0.006", "HSE06": "0.057 0.056 0.008"}, "isotropic_coupling_MHz": {"r²SCAN": 244, "LAK": 243, "HSE06": 246}, "principal_values_MHz": {"r²SCAN": [231, 236, 264], "LAK": [231, 235, 265], "HSE06": [234, 238, 267]}}, {"nucleus": "¹⁷O of atom 78", "neighbours_(and_how_many_O_each_metal_has)": "Ga at 1.84 Å (4 O), Ga at 1.89 Å (4 O), In at 2.31 Å (4 O)", "from_the_defect_Å": 3.07, "in_the_perfect_film": "Ga at 1.83 Å (4 O), Ga at 1.87 Å (4 O), In at 2.36 Å (6 O)", "moved_from_there_Å": 0.34, "spin_in_s,_p_and_d": {"r²SCAN": "0.007 0.076 0.000", "LAK": "0.008 0.078 0.000", "HSE06": "0.008 0.075 0.000"}, "isotropic_coupling_MHz": {"r²SCAN": -64.1, "LAK": -68.5, "HSE06": -64.0}, "principal_values_MHz": {"r²SCAN": [-48.9, -49.2, -94.1], "LAK": [-54.3, -54.5, -96.6], "HSE06": [-48.6, -48.9, -94.5]}}, {"nucleus": "¹⁷O of atom 142", "neighbours_(and_how_many_O_each_metal_has)": "Zn at 1.97 Å (3 O), Zn at 2.06 Å (4 O), In at 2.13 Å (5 O), In at 2.28 Å (5 O)", "from_the_defect_Å": 5.88, "in_the_perfect_film": "Zn at 1.99 Å (4 O), Zn at 2.00 Å (4 O), In at 2.13 Å (5 O), In at 2.19 Å (5 O)", "moved_from_there_Å": 0.16, "spin_in_s,_p_and_d": {"r²SCAN": "0.006 0.077 0.000", "LAK": "0.006 0.077 0.000", "HSE06": "0.006 0.071 0.000"}, "isotropic_coupling_MHz": {"r²SCAN": -54.8, "LAK": -57.7, "HSE06": -53.0}, "principal_values_MHz": {"r²SCAN": [-39.8, -39.9, -84.6], "LAK": [-43.7, -44.1, -85.4], "HSE06": [-38.8, -39.0, -81.3]}}, {"nucleus": "⁶⁹Ga of atom 33", "neighbours": "O at 1.82, 1.84, 1.85 and 1.89 Å; nearest metal Zn at 2.71 Å", "from_the_defect_Å": 4.13, "in_the_perfect_film": "O at 1.82, 1.82, 1.90 and 1.91 Å; nearest metal Zn at 2.66 Å", "moved_from_there_Å": 0.13, "spin_in_s,_p_and_d": {"r²SCAN": "0.002 0.003 0.001", "LAK": "0.002 0.003 0.001", "HSE06": "0.002 0.003 0.001"}, "isotropic_coupling_MHz": {"r²SCAN": 48.2, "LAK": 41.4, "HSE06": 42.2}, "principal_values_MHz": {"r²SCAN": [45.5, 46.2, 52.9], "LAK": [38.6, 39.1, 46.4], "HSE06": [39.6, 40.2, 46.8]}}, {"nucleus": "¹¹⁵In of atom 17", "neighbours": "O at 2.07, 2.09, 2.12, 2.17 and 2.28 Å; nearest metal Zn at 3.08 Å", "from_the_defect_Å": 7.76, "in_the_perfect_film": "O at 2.10, 2.12, 2.14, 2.19 and 2.19 Å; nearest metal Zn at 3.13 Å", "moved_from_there_Å": 0.18, "spin_in_s,_p_and_d": {"r²SCAN": "0.002 0.000 0.000", "LAK": "0.002 0.000 0.000", "HSE06": "0.002 0.000 0.000"}, "isotropic_coupling_MHz": {"r²SCAN": 71.8, "LAK": 56.4, "HSE06": 59.5}, "principal_values_MHz": {"r²SCAN": [71.1, 71.2, 73.1], "LAK": [55.6, 56.2, 57.5], "HSE06": [58.7, 58.9, 61.0]}}], "ESR_pattern's_standard_deviation_mT": {"whole": {"r²SCAN": 279.1, "LAK": 270.6, "HSE06": 309.3}, "without_the_nucleus_that_adds_most": {"r²SCAN": 8.7, "LAK": 6.8, "HSE06": 7.0}}, "run_times": ["r²SCAN single point with spin, and hyperfine couplings, in VASP (167 atoms): 3,189 s on 16 vCPUs (AMD EPYC).", "LAK single point with spin, and hyperfine couplings, in VASP (167 atoms): 3,130 s on 16 vCPUs (Intel Xeon).", "HSE06 single point with spin, and hyperfine couplings, in VASP (167 atoms): 4,411 s on 32 vCPUs (Intel Xeon)."]}